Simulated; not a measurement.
{"formula": "CrMn2C", "space_group": "P2_1/m", "property": "electric field gradients and quadrupole couplings", "method": {"name": "r²SCAN", "program": "dft", "known_error": "In our tests on 74 crystals, none a known magnet or with a U, 83 quadrupole couplings lay typically 10% from the measured ones, but small ones can be far off, and in four salts with nearly degenerate d orbitals Fe's Mössbauer splittings were mostly 1.6 to 3 times too large."}, "notes": ["The gradients are for atoms at rest. Vzz is the tensor's principal value of largest size. A coupling is the size of eQVzz/h, for the isotope's tabulated quadrupole moment Q (Stone, IAEA, INDC(NDS)-0833, 2021).", "The gradients are those of the magnetic state, whose order, uneven filling of the orbitals or slight distortion can give a site a gradient or an asymmetry that the structure's symmetry forbids. Where it makes a site's atoms differ, the largest is given. An NQR line leaves out the hyperfine field of that order, which would split it.", "The remaining notes are on the crystal's structure and ground state.", "r²SCAN puts the magnetic metals Cr, Fe and Co too low in energy beside many of their compounds, so one that has been made can seem unstable, most of all where that element is among its competing phases.", "r²SCAN can give a metal moments that are too large, or that the real one lacks, and can choose the wrong order."], "caution": "Some of these results are doubtful; see the notes after them.", "values": {"sites": {"Cr": {"Vzz_1e21_V_per_m2": -1.47, "asymmetry": 0.11, "isotope": "53Cr", "quadrupole_coupling_size_MHz": 5.33, "highest_NQR_line_MHz": 2.67}, "Mn": {"Vzz_1e21_V_per_m2": -1.86, "asymmetry": 0.73, "Vzz_axis": "at 29° to its shortest bond (to C)", "isotope": "55Mn", "quadrupole_coupling_size_MHz": 14.9, "highest_NQR_line_MHz": 4.11}, "C": {"Vzz_1e21_V_per_m2": -1.28, "asymmetry": 0.27}}}, "structure": {"cell": {"a": 2.834, "b": 7.016, "c": 4.431, "beta": 107.44}, "sites": [["Cr", "2e", 0.0892, 0.25, 0.158], ["Mn", "4f", 0.3286, 0.065, 0.7218], ["C", "2e", 0.7225, 0.25, 0.5269]], "relaxed_in": "r²SCAN", "starting_structure": "a calculated one from the Alexandria database"}, "ground_state": {"method": "r²SCAN", "program": "dft", "energy_above_hull_meV_per_atom": 144, "magnetic_order": "antiferromagnetic"}, "notes_on_the_results": {"notes": ["By Löwdin's projections, Mn's d orbitals hold 5.71 electrons, and dxy + dx²−y² − (dxz + dyz)/2 − dz² is +0.01, with z along the axis of Vzz. These counts move charge from anions to cations, so they compare only between sites with like neighbours, and to about 0.03 electron. A positive imbalance makes Vzz more positive, but uneven p orbitals, which aren't counted, often outweigh it.", "At Cr and C, a coarser mesh of k-points may change the gradient by up to a quarter, or by 0.04 × 10²¹ V/m² where it is small.", "The remaining notes are on the crystal's structure and ground state.", "The crystal's relaxation began in space group Cmcm with 8 atoms in the primitive cell, and didn't keep that symmetry.", "Another structure of this formula, one from our own calculations in space group Pnma, lies 37 meV per atom below the crystal."]}, "run_times": {"this_property": ["r²SCAN single point with electric field gradients, 2 runs (16 atoms, spin-polarised): 84 s (540 k-points) and 2.7 min (1,152 k-points) on 16 vCPUs (AMD EPYC).", "r²SCAN single point (16 atoms, 540 k-points, spin-polarised): 94 s on 16 vCPUs (AMD EPYC).", "Together these used 90 vCPU-minutes."]}}